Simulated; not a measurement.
{"formula": "In2Al", "space_group": "C2/c", "property": "relaxed structure and formation energy", "method": {"name": "r²SCAN", "program": "dft", "known_error": "On alloys and other crystals with few anions or none in our tests, it missed measured formation enthalpies by 0.05 eV per atom and volumes by 1.5% on average. Its competing phases and elements may have used any of our builds. Put on one zero, their energies agreed within 0.13 meV per atom in nine of ten, but about one magnetic run in fifty ended in another state."}, "notes": ["The hull is built from a list of measured and predicted phases of these elements, in the same method. Most of those were relaxed by a learned potential and then loosely by DFT, which in a few left the potential's cell as it was.", "The states at the Fermi level are averaged over about 0.1 eV.", "Our list of phases has no other structure of this formula, so none was compared."], "values": {"formation_energy_eV_per_atom": 0.086, "energy_above_hull_meV_per_atom": 99, "cohesive_energy_eV_per_atom": 2.71, "band_gap_eV": 0.0, "states_at_fermi_level_per_eV_per_atom": 0.41, "unenhanced_sommerfeld_coefficient_mJ_per_K2_per_mol_of_atoms": 0.96, "density_g_per_cm3": 6.08, "volume_Å3_per_atom": 23.35, "magnetic_order": "none", "dimensions_of_bonding": 3, "is_polar": false, "nearest_neighbours_Å": {"Al–Al": 2.78, "In–Al": 3.02}, "neighbours": {"In": "4 Al (2 at 3.02, 1 at 3.03 and 1 at 3.04 Å) and 7 In at 3.11 to 3.58 Å", "Al": "2 Al at 2.78 Å and 8 In (4 at 3.02, 2 at 3.03 and 2 at 3.04 Å)"}, "lowest_mixture_of_other_formulas": [{"formula": "In", "space_group": "Cmce", "share_of_atoms": 0.667, "formation_energy_eV_per_atom": -0.019, "lies_below_the_elements_reference": true, "structure_is_by_analogy": true}, {"formula": "Al", "share_of_atoms": 0.333}], "energy_above_that_mixture_meV_per_atom": 99}, "structure": {"cell": {"a": 8.993, "b": 7.072, "c": 5.562, "beta": 127.61}, "sites": [["In", "8f", 0.1552, 0.1542, 0.1562], ["Al", "4e", 0, 0.5005, 0.25]], "relaxed_in": "r²SCAN", "before_relaxation": {"source": "a calculated one from the Alexandria database", "space_group": "C2/c", "cell": {"a": 8.655, "b": 7.619, "c": 5.486, "beta": 126.97}, "sites": [["In", "8f", 0.1476, 0.1614, 0.1453], ["Al", "4e", 0, 0.4958, 0.25]]}}, "notes_on_the_results": {"notes": ["DFT reaches this structure both by itself and after a learned potential has taken the relaxation's first steps. No distortion of lower symmetry was looked for, except any that an order of spins or orbitals brings, so the crystal may be unstable against one.", "The crystal's structure is within 0.1 Å of space group I4/mcm.", "The formation energy is relative to tetragonal In and fcc Al.", "No moments survive from a start with parallel spins."]}, "run_times": {"relaxation_and_ground_state": ["The learned potential PET-MAD, first guess at the structure, which DFT may not use (6 atoms): 11 s on 4 vCPUs (AMD EPYC).", "r²SCAN single point, 4 runs (6 atoms): from 4 s (252 k-points, light settings) to 11 s (252 k-points, spin-polarised, light settings) on 4 vCPUs, summing to 36 s.", "r²SCAN relaxation, 3 runs (6 atoms): from 9 s (96 k-points, 2 steps) to 48 s (294 k-points, 8 steps) on 4 vCPUs (Intel Xeon), summing to 69 s.", "r²SCAN relaxation, 2 runs (6 atoms): 4 s (648 k-points, 8 steps) and 4 s (294 k-points, 13 steps) on one H100 GPU.", "r²SCAN single point with band energies (6 atoms, 7×7×7 k-mesh, bands at 418 k-points): 32 s on 4 vCPUs (Intel Xeon Platinum 8488C).", "Together these used 9.9 vCPU-minutes and 8 s of an H100."]}}